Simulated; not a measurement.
{"formula": "Ni2GaO4", "space_group": "Fd-3m", "property": "vacancy", "of": {"defect": "O vacancy", "charge": 0}, "method": {"name": "r²SCAN+U (U = 2.4 eV on Ni) supercell, relaxed in a fixed cell", "program": "dft", "known_error": ""}, "notes": ["It is in a ferromagnetic supercell of 84 atoms that repeats every 10.1 Å.", "The crystal is a metal, so the vacancy's electrons weren't started on chosen atoms, where a U might hold them.", "With a U, the energy of elemental O has a shift that is fitted to measured formation enthalpies.", "The remaining notes are on the crystal's structure and ground state.", "r²SCAN+U can choose the wrong magnetic order, or give one to a crystal that really has none."], "caution": "Some of these results are doubtful; see the notes after them.", "values": {"formation_energy_with_its_atom_put_in_its_element_eV": 2.49, "the_same_with_no_atom_moved_eV": 3.38, "element_as": "O₂'s fitted energy", "change_of_net_moment_muB": 2.0}, "structure": {"origin_choice": 2, "cell": {"a": 8.224}, "sites": [["Ni", "16c", 0, 0, 0], ["Ga", "8b", 0.375, 0.375, 0.375], ["O", "32e", 0.2439, 0.2439, 0.2439]], "relaxed_in": "r²SCAN+U (U = 2.4 eV on Ni)", "starting_structure": "a calculated one from the Open Quantum Materials Database"}, "ground_state": {"method": "r²SCAN+U", "program": "dft", "energy_above_hull_meV_per_atom": 14, "magnetic_order": "ferromagnetic"}, "notes_on_the_results": {"notes": ["Relaxing moves the nearest atoms: 1 Ga by 0.62 Å outwards; 3 Ni by 0.09 Å outwards on average. The distances that shorten by 0.4 Å or more, to under 3.6 Å, are 1 Ga–Ga from 3.56 to 2.99 Å and 3 Ga–O from 3.43 to 2.88 Å.", "A learned potential (PET-OMat) gave DFT its first guess, and found no other low minimum by pushing the atoms around this vacancy. From the undistorted crystal, DFT reached the same energy.", "The crystal lies above a mixture that has elemental O, so O's chemical potential in it may be above the element's, which would raise the energy by as much.", "The remaining notes are on the crystal's structure and ground state.", "Learned potentials relaxed some other structures of this formula and put them higher, and DFT didn't calculate them, so one may still be lower.", "The crystal comes out as a metal with its U, which suits insulators: a U favours moments, and an order of charges or orbitals that would open a gap can be missed."]}, "run_times": {"this_property": ["The learned potential PET-OMat, relaxations of a supercell with a vacancy (83 atoms, 1 defect position): 35 s on 16 vCPUs (Intel Xeon).", "r²SCAN+U relaxation in a fixed cell, 3 runs (3×3×3 k-mesh, spin-polarised): from 4.1 min (84 atoms, 5 steps) to 9.0 min (83 atoms, 10 steps) on 16 vCPUs (AMD EPYC), summing to 18 min.", "r²SCAN+U single point, 2 runs (spin-polarised): 46 s (14 atoms, 1,152 k-points) and 3.2 min (83 atoms, 3×3×3 k-mesh) on 16 vCPUs (AMD EPYC).", "r²SCAN+U single point (14 atoms, 162 k-points, spin-polarised): 27 s on 4 vCPUs (AMD EPYC).", "r²SCAN+U single point (83 atoms, 192 k-points, spin-polarised): 9.7 min on 32 vCPUs (AMD EPYC).", "Together these used 11 vCPU-hours.", "Its runs, timed or not, include those on the perfect crystal, but not any shared ones behind its element's energy."]}}